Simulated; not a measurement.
{"formula": "Y3CoZn", "space_group": "P-1", "property": "altermagnetism and spin splitting", "method": {"name": "r²SCAN", "program": "dft", "known_error": "Its classing of a given order agreed with a second analysis for all 137 antiferromagnets in our tests, so it is as sure as the calculated order and structure."}, "notes": ["The remaining notes are on the crystal's structure and ground state.", "r²SCAN puts the magnetic metals Cr, Fe and Co too low in energy beside many of their compounds, so one that has been made can seem unstable, most of all where that element is among its competing phases.", "r²SCAN can give a metal moments that are too large, or that the real one lacks, and can choose the wrong order."], "structure": {"cell": {"a": 5.479, "b": 6.22, "c": 8.157, "alpha": 73, "beta": 81.84, "gamma": 65.26}, "sites": [["Y", "2i", 0.0183, 0.1717, 0.1318], ["Y", "2i", 0.336, 0.1936, 0.6649], ["Y", "2i", 0.3573, 0.4792, 0.232], ["Co", "2i", 0.4663, 0.8428, 0.9844], ["Zn", "2i", 0.1442, 0.773, 0.5088]], "relaxed_in": "r²SCAN", "starting_structure": "a calculated one from the Alexandria database"}, "values": {"is_altermagnet": false, "largest_spin_moment_within_a_sphere_μB": 1.31}, "ground_state": {"method": "r²SCAN", "program": "dft", "energy_above_hull_meV_per_atom": 71, "magnetic_order": "antiferromagnetic"}, "notes_on_the_results": {"notes": ["In the calculated order, spins are parallel out to 4.06 Å, and opposed in all of the Co–Co pairs at 4.64 Å and in all at 5.48 Å. The real crystal's pattern can be another.", "It isn't an altermagnet, since a translation takes one spin's atoms to the other's, which makes the two spins' bands the same at every k-point. None of the orders that were searched is one."]}}